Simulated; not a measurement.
{"formula": "BaZnP", "space_group": "C2/m", "property": "relaxed structure and formation energy", "method": {"name": "r²SCAN+rVV10", "program": "dft"}, "notes": ["A learned potential took the relaxation's first steps, and DFT finished it. No distortion of lower symmetry was looked for, except any that an order of spins or orbitals brings, so the crystal may be unstable against one.", "The hull is built from a list of measured and predicted phases of these elements, in the same method. Most of those were relaxed by a learned potential and then loosely by DFT, which in a few left the potential's cell as it was.", "The formation energy is relative to bcc Ba, hcp Zn and black P (measured enthalpies usually start from red P or else from white P, which lies higher).", "Our list of phases has no other structure of this formula, so none was compared."], "caution": "Some of these results are doubtful; see the notes after them.", "structure": {"cell": {"a": 11.741, "b": 4.158, "c": 6.696, "beta": 91.39}, "sites": [["Ba", "4i", 0.1392, 0, 0.2686], ["Zn", "4i", 0.4192, 0, 0.1256], ["P", "4i", 0.1537, 0, 0.7562]], "relaxed_in": "r²SCAN+rVV10", "before_relaxation": {"source": "a calculated one from the Alexandria database", "space_group": "C2/m", "cell": {"a": 11.872, "b": 4.22, "c": 6.773, "beta": 91.25}, "sites": [["Ba", "4i", 0.1401, 0, 0.2677], ["Zn", "4i", 0.4188, 0, 0.1269], ["P", "4i", 0.1536, 0, 0.7542]]}}, "values": {"formation_energy_eV_per_atom": -0.853, "energy_above_hull_meV_per_atom": 96, "cohesive_energy_eV_per_atom": 3.34, "band_gap_eV": 0.0, "states_at_fermi_level_per_eV_per_atom": 0.14, "unenhanced_sommerfeld_coefficient_mJ_per_K2_per_mol_of_atoms": 0.33, "density_g_per_cm3": 4.75, "volume_Å3_per_atom": 27.24, "magnetic_order": "none", "dimensions_of_bonding": 3, "is_polar": false, "nearest_neighbours_Å": {"Zn–P": 2.39, "Ba–P": 3.21}, "neighbours": {"Ba": "5 P (2 at 3.21, 1 at 3.27 and 2 at 3.44 Å) and 5 Zn (2 at 3.42, 2 at 3.43 and 1 at 3.45 Å)", "Zn": "2 P at 2.39 Å and 1 Zn at 2.57 Å", "P": "2 Zn at 2.39 Å (121° apart) and 5 Ba (2 at 3.21, 1 at 3.27 and 2 at 3.44 Å)"}, "lowest_mixture_of_other_formulas": [{"formula": "Ba2ZnP2", "space_group": "Ibam", "share_of_atoms": 0.774, "formation_energy_eV_per_atom": -1.114, "structure_is_by_analogy": true}, {"formula": "BaZn13", "space_group": "Fm-3c", "share_of_atoms": 0.167, "formation_energy_eV_per_atom": -0.219, "structure_is_from": "the Materials Project"}, {"formula": "BaZn2P2", "space_group": "Pnma", "share_of_atoms": 0.059, "formation_energy_eV_per_atom": -0.853, "structure_is_by_analogy": true}], "energy_above_that_mixture_meV_per_atom": 96}, "notes_on_the_results": {"notes": ["The states at the Fermi level are averaged over about 0.1 eV. Its bands overlap so little that this average may be what gives it most of them, so they and the Sommerfeld coefficient are only rough.", "Through its 5 P, Ba shares edges with 6 Ba, and corners with 8 Ba (Ba–P–Ba 81 to 174°). That count leaves out Zn.", "No lower state came from starting with parallel spins.", "It has no gap, as the valence and conduction bands overlap, by at least 0.14 eV.", "Its bands, in r²SCAN+rVV10, touch or overlap only slightly, and that functional can close a real gap."], "on_the_method": {"known_error": "On compounds with a large volume per atom in our tests, it missed measured formation enthalpies by 0.06 eV per atom and volumes by 1.7% on average. Its competing phases and elements may have used any of our builds. Put on one zero, their energies agreed within 0.13 meV per atom in nine of ten, but about one magnetic run in fifty ended in another state."}}, "run_times": {"relaxation_and_ground_state": ["The learned potential PET-MAD, first guess at the structure, which DFT may not use (6 atoms): 14 s on 4 vCPUs (AMD EPYC).", "r²SCAN+rVV10 single point, 4 runs (6 atoms): from 8 s (192 k-points, light settings) to 14 s (192 k-points, spin-polarised, light settings) on 4 vCPUs (AMD EPYC), summing to 42 s.", "r²SCAN+rVV10 single point (6 atoms, 540 k-points): 10 s on 16 vCPUs (AMD EPYC).", "r²SCAN+rVV10 relaxation (6 atoms, 240 k-points, 5 steps): 11 s on 16 vCPUs (AMD EPYC).", "r²SCAN+rVV10 single point with band energies, 2 runs (6 atoms, 288 k-points): 11 s (bands at 353 k-points) and 21 s (bands at 1,252 k-points) on 16 vCPUs (AMD EPYC).", "r²SCAN+rVV10 single point with band energies, 2 runs (6 atoms, 288 k-points): 15 s (bands at 38 k-points) and 15 s (bands at 15 k-points) on 4 vCPUs (AMD EPYC).", "Together these used 20 vCPU-minutes."]}}